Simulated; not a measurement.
{"formula": "Ti4Ru3Ir", "space_group": "Pmmm", "property": "relaxed structure and formation energy", "method": {"name": "r²SCAN", "program": "dft", "known_error": "On alloys and other crystals with few anions or none in our tests, it missed measured formation enthalpies by 0.05 eV per atom and volumes by 1.5% on average. Its competing phases and elements may have used any of our builds. Put on one zero, their energies agreed within 0.13 meV per atom in nine of ten, but about one magnetic run in fifty ended in another state."}, "notes": ["A learned potential took the relaxation's first steps, and DFT finished it. No distortion of lower symmetry was looked for, except any that an order of spins or orbitals brings, so the crystal may be unstable against one.", "The values with spin–orbit coupling rest on a further run, with no atom moved. All the others leave it out.", "The hull is built from a list of measured and predicted phases of these elements, in the same method. Most of those were relaxed by a learned potential and then loosely by DFT, which in a few left the potential's cell as it was.", "In our tests the cohesive energies of 22 transition metals missed by 0.4 eV per atom on average, and a compound carries its elements' errors in proportion.", "The states at the Fermi level are averaged over about 0.1 eV.", "A label such as Ti1 counts that element's sites, in the structure's order.", "The formation energy is relative to ω-Ti (lower in r²SCAN than its usual form), hcp Ru and fcc Ir.", "Our list of phases has no other structure of this formula, so none was compared."], "structure": {"cell": {"a": 3.092, "b": 4.331, "c": 8.654}, "sites": [["Ti", "1a", 0, 0, 0], ["Ti", "1c", 0, 0, 0.5], ["Ti", "2r", 0, 0.5, 0.246], ["Ru", "1f", 0.5, 0.5, 0], ["Ru", "2s", 0.5, 0, 0.2513], ["Ir", "1h", 0.5, 0.5, 0.5]], "relaxed_in": "r²SCAN", "before_relaxation": {"source": "a calculated one from the Alexandria database", "space_group": "Pmmm", "cell": {"a": 3.114, "b": 4.35, "c": 8.695}, "sites": [["Ti", "1a", 0, 0, 0], ["Ti", "1c", 0, 0, 0.5], ["Ti", "2r", 0, 0.5, 0.2469], ["Ru", "1f", 0.5, 0.5, 0], ["Ru", "2s", 0.5, 0, 0.2511], ["Ir", "1h", 0.5, 0.5, 0.5]]}}, "values": {"formation_energy_eV_per_atom": -0.865, "energy_above_hull_meV_per_atom": 10, "cohesive_energy_eV_per_atom": 6.46, "band_gap_eV": 0.0, "states_at_fermi_level_per_eV_per_atom": 0.36, "unenhanced_sommerfeld_coefficient_mJ_per_K2_per_mol_of_atoms": 0.84, "density_g_per_cm3": 9.84, "volume_Å3_per_atom": 14.49, "magnetic_order": "none", "formation_energy_with_spin_orbit_eV_per_atom": -0.863, "band_gap_with_spin_orbit_eV": 0.0, "states_at_fermi_level_with_spin_orbit_per_eV_per_atom": 0.36, "dimensions_of_bonding": 3, "is_polar": false, "nearest_neighbours_Å": {"Ti–Ru": 2.63, "Ti–Ir": 2.66}, "neighbours": {"Ti1": "8 Ru (4 at 2.66 and 4 at 2.67 Å) and 6 Ti (4 at 3.04 and 2 at 3.09 Å)", "Ti2": "4 Ru at 2.65 Å, 4 Ir at 2.66 Å and 6 Ti at 3.09 Å", "Ti3": "6 Ru (2 at 2.63 and 4 at 2.66 Å), 2 Ir at 2.69 Å and 6 Ti (2 at 3.04 and 4 at 3.09 Å)", "Ru1": "8 Ti (4 at 2.63 and 4 at 2.66 Å) and 6 Ru (4 at 3.07 and 2 at 3.09 Å)", "Ru2": "8 Ti (2 at 2.65, 4 at 2.66 and 2 at 2.67 Å), 2 Ir at 3.05 Å and 4 Ru (2 at 3.07 and 2 at 3.09 Å)", "Ir": "8 Ti (4 at 2.66 and 4 at 2.69 Å), 4 Ru at 3.05 Å and 2 Ir at 3.09 Å"}, "lowest_mixture_of_other_formulas": [{"formula": "Ti6Ru5Ir", "space_group": "Immm", "share_of_atoms": 0.9, "formation_energy_eV_per_atom": -0.865, "structure_is_from": "Alexandria"}, {"formula": "TiIr", "space_group": "Cmmm", "share_of_atoms": 0.1, "formation_energy_eV_per_atom": -0.957, "structure_is_from": "OQMD"}], "energy_above_that_mixture_meV_per_atom": 10}, "notes_on_the_results": {"notes": ["The relaxed crystal is itself among the listed phases, one from Alexandria.", "No lower state came from starting with parallel or opposed spins."]}, "run_times": {"relaxation_and_ground_state": ["The learned potential PET-MAD, first guess at the structure, which DFT may not use (8 atoms): 15 s on 4 vCPUs (Intel Xeon).", "r²SCAN single point, 10 runs: from 9 s (8 atoms, 288 k-points, light settings) to 44 s (16 atoms, 128 k-points, spin-polarised, light settings) on 4 vCPUs (AMD EPYC), summing to 2.8 min.", "r²SCAN single point, 2 runs (16 atoms, 144 k-points, spin-polarised, light settings): 13 s each on 16 vCPUs (AMD EPYC).", "r²SCAN relaxation (8 atoms, 324 k-points, 5 steps): 9 s on 16 vCPUs (AMD EPYC).", "r²SCAN single point with band energies (8 atoms, 378 k-points, bands at 336 k-points): 8 s on 16 vCPUs (AMD EPYC).", "r²SCAN single point with density of states (8 atoms, 216 k-points, 1,728-point k-mesh for the density of states): 11 s on 16 vCPUs (AMD EPYC).", "r²SCAN+SOC single point with density of states (8 atoms, 216 k-points, 1,728-point k-mesh for the density of states): 23 s on 16 vCPUs (AMD EPYC).", "Together these used 33 vCPU-minutes."]}}